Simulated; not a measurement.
{"formula": "La4Ir2Sn", "space_group": "Cmcm", "property": "Mössbauer parameters", "of": {"nucleus": "119Sn"}, "method": {"name": "r²SCAN", "program": "dft", "known_error": "In our tests its isomer shifts missed 27 measured ones by 0.12 mm/s on average, and its splittings were typically a quarter off, and too large for tin(II)."}, "notes": ["The parameters are for atoms at rest. Velocities are for the γ ray of 23.87 keV. The splitting has the sign of eQVzz, for the excited level's tabulated quadrupole moment Q of −132 mb (Stone, IAEA, INDC(NDS)-0833, 2021).", "The isomer shift is against CaSnO₃ or SnO₂, from the density at the nucleus by a straight line that is fitted to the measured shifts of 27 sites. How well it ranks similar crystals hasn't been tested.", "Spin–orbit coupling is left out, which can move the gradients at and beside Ir and Sn. In our tests it moved some heavy elements' by next to nothing, and Bi's in Bi₂Se₃ by over half."], "values": {"sites": {"Sn": {"isomer_shift_mm_per_s": 2.0, "quadrupole_splitting_mm_per_s": 0.92, "Vzz_1e21_V_per_m2": -10.8, "asymmetry": 0.41, "Vzz_axis": "along a"}}}, "structure": {"cell": {"a": 4.427, "b": 13.763, "c": 14.048}, "sites": [["La", "4a", 0, 0, 0], ["La", "4c", 0, 0.4419, 0.25], ["La", "8f", 0, 0.2721, 0.6084], ["Ir", "8f", 0, 0.3707, 0.0627], ["Sn", "4c", 0, 0.1139, 0.25]], "relaxed_in": "r²SCAN", "starting_structure": "a calculated one from the Alexandria database"}, "ground_state": {"method": "r²SCAN", "program": "dft", "energy_above_hull_meV_per_atom": 43, "magnetic_order": "none"}, "notes_on_the_results": {"notes": ["By Löwdin's projections, Sn's valence shell holds 1.43 s and 3.15 p electrons, of which the p orbital along the axis of Vzz holds 1.07 electrons, and the two across it 1.04 each on average. These counts move charge from anions to cations, so they compare only between sites with like neighbours, and to about 0.03 electron. In our tests an imbalance of under 0.2 electron followed the gradient poorly. In a few test crystals an s electron was worth about +3.6 mm/s of shift, and a p electron −0.4."]}, "run_times": {"this_property": ["r²SCAN single point with electric field gradients, 2 runs (14 atoms): 19 s (216 k-points) and 27 s (450 k-points) on 16 vCPUs (AMD EPYC).", "r²SCAN single point (14 atoms, 216 k-points): 31 s on 16 vCPUs (AMD EPYC).", "Together these used 21 vCPU-minutes."]}}